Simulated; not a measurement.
{"material": "amorphous SiO₂/largely crystalline HfO₂ with an oxide layer of 75% Tc and 25% Ge", "family": "dipole layers between amorphous silica and largely crystalline hafnia", "design": {"dopant": "Ge", "codopant": "Tc", "share": 75}, "added_cations_1e14_per_cm2": {"Ge": 1.81, "Tc": 5.44}, "method": "Learned potentials made this structure. NEP89 quenched the two films, and PET-MAD relaxed them, and then, with every mass set to 25 u, melted the middle of the stack at 5000 K, held it at 3200 K for 4.5 ps, cooled it to 1400 K in 9 ps and then to 100 K, and relaxed it. r²SCAN at 500 eV (PAW, Γ point, dipole correction) then relaxed it for up to 12 steps, towards 0.12 eV/Å. Atoms tagged 0 stayed where the potentials put them, and those tagged 2 moved as one body. The undoped stacks' and crystalline oxides' values were calculated beforehand in the DFT code, with the same PAW files. A threshold shift is the vacuum step of a blank, which is the same stack with a layer of HfO₂, less this stack's. In trials with Tc alone, no chain of bonds joined the silica to the hafnia in 8 of 11 cells. The shift of such a cell is that of two separate faces with the oxide between them, and not of a bonded gate stack.", "check_against_measurements": "This method missed its check: for six elements, differences between mean shifts were 0.32 V off, where 0.25 was allowed and predicting no change gives 0.44. That supports a large change's direction, and not its size. The other quantities are unchecked. No measured shift was compared for Ge. No measured shift was compared for Tc.", "limits": "There is no silicon channel, gate metal or fixed charge, and the layer was put at the interface by hand. The potentials have no explicit long-range electrostatics. PET-MAD's energies favour large dipoles more than r²SCAN's do, so it probably exaggerates differences between layers. The slab's free faces can set its gap. The melt's height is fixed by an assumed volume for each oxide, which the added thickness mostly repeats.", "note": "This is one small glass. Its step scatters from glass to glass by 0.6 to 1.2 V, depending on the layer, so only the mean of many is a prediction. A state's shares are as the DFT code divides it among the atoms, and another division would give other shares.", "zero_of_the_shifts": "The blank only adds HfO₂ to HfO₂, which should shift nothing, yet its vacuum step lies 0.26 ± 0.05 V from that of the stack with no layer, for an unknown cause. So the zero of these shifts is unsure by about that much, and those from the blank were mostly more negative than the measured ones.", "left_out_of_the_mean_because": "the gap was under 0.2 eV", "r2SCAN": {"vacuum_step_hafnia_less_silica_eV": -0.13, "slab_gap_eV": 0.045, "highest_filled_state_shares": {"O": 0.39, "Si": 0.0, "Hf": 0.04, "Tc": 0.57, "Ge": 0.0}, "lowest_empty_state_shares": {"O": 0.49, "Si": 0.01, "Hf": 0.01, "Tc": 0.5, "Ge": 0.0}, "threshold_shift_V": -1.515, "largest_force_left_eV_per_angstrom": 0.32, "dopants": {"Ge": {"effective_coordination_number": 3.96, "oxygen_bond_angstrom": 1.756, "share_of_its_oxygens_on_Si": 0.25, "share_of_its_oxygens_on_Hf": 0.62}, "Tc": {"effective_coordination_number": 4.0, "oxygen_bond_angstrom": 1.754, "share_of_its_oxygens_on_Si": 0.04, "share_of_its_oxygens_on_Hf": 0.6}}, "Si_O_Si_bridges": 45, "oxygens_on_one_Si": 6, "O_O_bonds": 1}, "structure_from_the_learned_potentials": {"cell_angstrom": [10.5, 10.5, 32.0], "elements": "O O O O O O Si Si Si O O O Si O Si Si Si Si O O O O O Si O O O Si O O Si O O O Si O O O Si O O Si O O O O O Si Si O Si O O O O O Si O O Si O Si O Si Si Si O O Si O O O O Hf Hf O Hf Hf O O Hf O O O Hf O O O O O O O Hf O Hf O O O O O Hf Hf O O O Hf Hf Hf O Hf O Hf O O O Hf O Hf O O O O O Hf O O O O O Hf O O Hf O Hf O O O Hf O O Hf Hf O O O O O Tc O O Tc Tc O O Tc O O O Tc O O Tc Ge O Ge O O O O O O O O O O O", "tags": "110011000000110100011000011101011011011011000001000010111000010101010111122221121222212121222121212221222112111121121212212111122212111111112212111111111111111111111111111111111", "positions_angstrom": [[0.929, 5.179, 12.22], [3.145, 5.626, 10.886], [2.245, 6.961, 6.171], [9.739, 0.756, 5.384], [0.628, 1.369, 11.256], [6.983, 10.235, 10.497], [4.377, 3.445, 6.952], [8.325, 4.834, 6.732], [2.793, 5.748, 7.099], [3.972, 4.904, 6.32], [1.731, 2.239, 9.022], [9.006, 8.667, 5.712], [7.548, 10.119, 14.699], [1.869, 2.35, 15.994], [6.05, 4.673, 8.96], [7.876, 0.287, 11.759], [5.438, 9.182, 6.788], [8.047, 7.608, 6.509], [8.058, 1.578, 7.155], [2.428, 3.181, 11.417], [1.946, 9.729, 11.815], [2.16, 9.079, 7.921], [0.265, 2.458, 6.961], [9.608, 6.411, 8.743], [4.755, 3.789, 8.512], [7.038, 3.909, 10.02], [4.171, 9.295, 12.824], [0.442, 10.297, 11.322], [3.973, 8.956, 6.113], [8.742, 4.347, 12.073], [6.451, 1.424, 7.033], [7.828, 1.916, 11.67], [3.608, 4.591, 13.235], [10.213, 9.863, 7.591], [10.082, 4.878, 11.294], [0.059, 3.704, 10.288], [1.187, 9.284, 5.514], [5.501, 6.034, 9.692], [5.086, 4.002, 13.677], [9.506, 5.06, 7.845], [9.585, 6.103, 10.339], [2.52, 4.682, 12.016], [5.422, 9.258, 8.431], [1.712, 4.614, 7.571], [3.032, 2.526, 6.838], [6.487, 8.022, 6.382], [5.645, 2.652, 6.32], [3.964, 6.568, 9.884], [9.346, 2.083, 6.295], [3.34, 6.514, 8.412], [2.411, 8.58, 6.385], [6.914, 4.845, 7.579], [7.168, 10.27, 13.135], [8.411, 7.38, 8.118], [0.354, 9.484, 9.973], [9.41, 10.181, 11.899], [1.238, 2.621, 10.49], [0.404, 7.352, 8.515], [8.251, 6.157, 5.795], [1.647, 2.975, 7.593], [6.047, 0.08, 6.229], [3.505, 9.428, 11.312], [5.942, 1.275, 8.565], [7.423, 3.497, 11.547], [10.173, 9.781, 5.97], [5.686, 10.461, 9.511], [8.738, 3.546, 5.811], [4.336, 0.052, 10.474], [0.667, 8.96, 8.535], [6.099, 3.851, 12.412], [3.76, 8.047, 10.528], [4.891, 2.49, 14.309], [2.066, 7.006, 22.946], [2.011, 4.5, 25.084], [9.008, 4.494, 25.09], [0.259, 0.359, 24.792], [0.264, 7.084, 26.185], [7.162, 3.535, 22.359], [4.452, 3.904, 20.657], [7.262, 5.609, 24.805], [6.291, 5.088, 16.753], [7.262, 0.36, 24.799], [5.513, 5.94, 26.616], [0.243, 3.08, 24.601], [3.76, 1.831, 26.185], [5.706, 7.672, 19.289], [2.009, 0.691, 26.602], [10.267, 6.407, 16.686], [5.508, 3.128, 26.569], [4.098, 9.295, 20.836], [2.019, 8.384, 26.548], [3.778, 8.333, 24.596], [0.255, 1.832, 26.184], [0.382, 4.356, 14.807], [3.769, 7.086, 26.184], [0.324, 6.441, 20.888], [9.014, 8.381, 26.562], [8.469, 1.845, 22.558], [2.015, 5.944, 26.608], [2.002, 3.13, 26.551], [5.514, 9.746, 25.08], [10.298, 2.724, 22.542], [9.01, 0.686, 26.61], [3.763, 0.36, 24.79], [5.519, 8.382, 26.56], [5.322, 5.98, 20.503], [5.62, 8.049, 17.081], [5.514, 4.495, 25.092], [9.979, 3.873, 20.787], [3.909, 2.923, 22.395], [2.295, 4.428, 22.907], [7.505, 7.828, 22.559], [5.505, 0.685, 26.607], [9.24, 6.863, 22.584], [1.858, 3.11, 22.417], [7.258, 1.832, 26.192], [4.796, 6.342, 16.857], [9.01, 9.745, 25.083], [8.933, 5.694, 19.25], [9.017, 5.938, 26.614], [3.768, 3.081, 24.603], [8.989, 4.32, 22.997], [3.766, 5.608, 24.8], [0.543, 7.991, 22.412], [5.448, 4.381, 22.993], [5.976, 2.972, 17.065], [6.86, 9.637, 18.221], [9.001, 3.129, 26.567], [7.256, 3.079, 24.607], [2.012, 9.75, 25.076], [3.447, 2.781, 18.213], [0.26, 5.606, 24.799], [3.751, 7.933, 22.461], [5.71, 9.537, 23.029], [7.05, 0.408, 22.395], [1.152, 9.151, 20.815], [8.485, 8.078, 20.477], [2.044, 10.043, 14.785], [5.538, 2.97, 19.257], [5.718, 1.88, 22.551], [0.258, 8.331, 24.599], [7.266, 7.086, 26.191], [8.79, 8.026, 16.08], [7.268, 8.33, 24.601], [7.444, 5.548, 21.344], [6.808, 9.856, 20.645], [7.366, 6.836, 16.915], [6.864, 8.831, 15.484], [5.173, 9.633, 19.53], [4.229, 8.564, 15.509], [4.319, 0.834, 16.36], [3.096, 8.847, 14.254], [2.822, 1.587, 17.136], [9.137, 0.285, 19.735], [8.632, 9.542, 22.89], [8.357, 9.392, 19.31], [0.427, 1.075, 21.757], [2.153, 9.57, 22.995], [7.052, 2.85, 20.441], [9.677, 5.292, 15.479], [1.916, 0.467, 17.99], [7.089, 0.982, 15.459], [9.342, 5.525, 20.856], [1.844, 0.117, 21.538], [3.217, 1.178, 21.453], [5.638, 1.87, 15.751], [2.232, 7.437, 13.965], [4.248, 9.312, 18.054], [9.002, 6.544, 14.44], [8.391, 4.338, 16.141], [5.647, 7.097, 22.257], [5.976, 4.893, 18.781], [5.1, 0.902, 19.368], [9.085, 9.68, 14.98], [9.264, 8.766, 17.87], [5.803, 4.847, 14.826], [3.605, 6.709, 20.858]]}, "structure_after_r2SCAN": {"cell_angstrom": [10.5, 10.5, 32.0], "elements": "O O O O O O Si Si Si O O O Si O Si Si Si Si O O O O O Si O O O Si O O Si O O O Si O O O Si O O Si O O O O O Si Si O Si O O O O O Si O O Si O Si O Si Si Si O O Si O O O O Hf Hf O Hf Hf O O Hf O O O Hf O O O O O O O Hf O Hf O O O O O Hf Hf O O O Hf Hf Hf O Hf O Hf O O O Hf O Hf O O O O O Hf O O O O O Hf O O Hf O Hf O O O Hf O O Hf Hf O O O O O Tc O O Tc Tc O O Tc O O O Tc O O Tc Ge O Ge O O O O O O O O O O O", "tags": "110011000000110100011000011101011011011011000001000010111000010101010111122221121222212121222121212221222112111121121212212111122212111111112212111111111111111111111111111111111", "positions_angstrom": [[0.895, 5.218, 12.181], [3.099, 5.599, 10.813], [2.245, 6.961, 6.171], [9.739, 0.756, 5.384], [0.605, 1.357, 11.23], [6.933, 10.257, 10.526], [4.377, 3.445, 6.952], [8.325, 4.834, 6.732], [2.793, 5.748, 7.099], [3.972, 4.904, 6.32], [1.731, 2.239, 9.022], [9.006, 8.667, 5.712], [7.248, 10.255, 14.774], [1.307, 2.521, 16.146], [6.05, 4.673, 8.96], [7.803, 0.332, 11.804], [5.438, 9.182, 6.788], [8.047, 7.608, 6.509], [8.058, 1.578, 7.155], [2.378, 3.194, 11.441], [1.899, 9.715, 11.812], [2.16, 9.079, 7.921], [0.265, 2.458, 6.961], [9.608, 6.411, 8.743], [4.755, 3.789, 8.512], [7.01, 3.915, 10.031], [4.087, 9.295, 12.819], [0.374, 10.296, 11.324], [3.973, 8.956, 6.113], [8.706, 4.373, 12.061], [6.451, 1.424, 7.033], [7.782, 1.957, 11.677], [3.559, 4.724, 13.194], [10.213, 9.863, 7.591], [10.047, 4.88, 11.286], [0.029, 3.699, 10.285], [1.187, 9.284, 5.514], [5.5, 6.039, 9.686], [5.011, 4.111, 13.687], [9.506, 5.06, 7.845], [9.558, 6.104, 10.327], [2.474, 4.716, 11.993], [5.422, 9.258, 8.431], [1.712, 4.614, 7.571], [3.032, 2.526, 6.838], [6.487, 8.022, 6.382], [5.645, 2.652, 6.32], [3.961, 6.561, 9.88], [9.346, 2.083, 6.295], [3.34, 6.514, 8.412], [2.411, 8.58, 6.385], [6.914, 4.845, 7.579], [7.051, 10.398, 13.169], [8.411, 7.38, 8.118], [0.333, 9.487, 9.968], [9.341, 10.203, 11.894], [1.214, 2.623, 10.489], [0.404, 7.352, 8.515], [8.251, 6.157, 5.795], [1.647, 2.975, 7.593], [6.047, 0.08, 6.229], [3.48, 9.421, 11.297], [5.942, 1.275, 8.565], [7.374, 3.533, 11.575], [10.173, 9.781, 5.97], [5.662, 10.466, 9.514], [8.738, 3.546, 5.811], [4.288, 0.05, 10.442], [0.667, 8.96, 8.535], [6.067, 3.912, 12.449], [3.749, 8.034, 10.527], [4.692, 2.622, 14.292], [1.549, 7.586, 22.962], [1.49, 5.131, 25.04], [8.487, 5.125, 25.046], [-0.262, 0.99, 24.748], [-0.257, 7.714, 26.141], [6.649, 4.044, 22.414], [3.955, 4.283, 20.635], [6.741, 6.24, 24.761], [5.988, 5.295, 16.834], [6.741, 0.991, 24.755], [4.992, 6.571, 26.572], [-0.278, 3.711, 24.557], [3.239, 2.462, 26.141], [5.163, 7.956, 19.274], [1.488, 1.322, 26.558], [9.982, 6.741, 16.41], [4.986, 3.759, 26.525], [3.559, 9.672, 20.743], [1.498, 9.014, 26.504], [3.257, 8.964, 24.553], [-0.266, 2.463, 26.14], [-0.168, 4.479, 14.648], [3.248, 7.716, 26.14], [-0.149, 6.9, 21.001], [8.493, 9.012, 26.518], [7.966, 2.381, 22.664], [1.494, 6.575, 26.564], [1.481, 3.761, 26.507], [4.993, 10.376, 25.036], [9.791, 3.204, 22.529], [8.489, 1.316, 26.566], [3.242, 0.991, 24.746], [4.998, 9.013, 26.516], [4.835, 6.321, 20.613], [5.218, 8.249, 17.07], [4.992, 5.126, 25.049], [9.494, 4.345, 20.783], [3.389, 3.41, 22.419], [1.739, 4.93, 22.861], [6.996, 8.53, 22.466], [4.984, 1.316, 26.564], [8.644, 7.408, 22.626], [1.35, 3.555, 22.498], [6.737, 2.462, 26.148], [4.464, 6.512, 16.77], [8.488, 10.376, 25.039], [8.508, 6.197, 19.306], [8.496, 6.569, 26.57], [3.247, 3.712, 24.56], [8.509, 4.879, 22.937], [3.245, 6.238, 24.756], [0.018, 8.532, 22.391], [4.912, 4.985, 22.889], [5.603, 3.171, 17.121], [6.336, 9.866, 18.186], [8.48, 3.76, 26.524], [6.735, 3.709, 24.563], [1.491, 10.38, 25.033], [3.011, 3.228, 18.181], [-0.261, 6.237, 24.755], [3.28, 8.448, 22.447], [5.2, 10.14, 22.965], [6.492, 1.042, 22.231], [0.644, 9.652, 20.783], [8.1, 8.56, 20.552], [1.893, 10.537, 14.474], [5.034, 3.265, 19.316], [5.148, 2.424, 22.784], [-0.263, 8.962, 24.555], [6.745, 7.716, 26.147], [8.476, 8.248, 16.312], [6.747, 8.961, 24.558], [6.923, 5.826, 21.248], [6.276, 10.187, 20.629], [6.995, 7.062, 17.026], [6.506, 8.985, 15.5], [4.62, 9.925, 19.401], [3.81, 8.87, 15.476], [3.83, 1.176, 16.376], [2.779, 9.15, 14.144], [2.399, 1.916, 17.252], [8.494, 0.881, 19.499], [8.08, 10.218, 22.843], [7.828, 9.876, 19.343], [-0.072, 1.611, 21.632], [1.633, 10.157, 22.95], [6.41, 2.858, 20.646], [9.229, 5.462, 15.429], [1.596, 0.829, 18.235], [6.703, 1.104, 15.507], [8.856, 6.005, 20.925], [1.348, 0.643, 21.457], [2.744, 1.694, 21.342], [5.3, 2.055, 15.819], [1.761, 7.826, 13.986], [3.726, 9.5, 17.934], [8.319, 6.504, 14.403], [8.111, 4.535, 16.395], [5.202, 7.637, 22.224], [5.609, 5.119, 18.838], [4.606, 1.187, 19.128], [8.771, 9.85, 15.129], [8.848, 9.057, 17.992], [5.692, 4.946, 14.853], [3.127, 7.076, 20.973]]}, "run_times": ["melt and quench of 2 cells with the learned potential PET-MAD, 64 runs (177 atoms): 2,318 to 9,558 s each on 4 vCPUs (AMD EPYC, Intel Xeon).", "r²SCAN relaxation, 124 runs (177 atoms): 171 to 2,116 s each on 16 vCPUs (AMD EPYC, Intel Xeon).", "HSE06 single point, 3 runs (177 atoms): 938 to 993 s each on 16 vCPUs (AMD EPYC)."]}